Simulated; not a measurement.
{"formula": "TaNbMo3", "space_group": "C2/m", "property": "electric field gradients and quadrupole couplings", "method": {"name": "r²SCAN", "program": "dft", "known_error": "In our tests on 74 crystals, 83 quadrupole couplings of various elements lay typically 10% from the measured ones, and within 25% four times in five, though small ones can be far off."}, "notes": ["The gradients are for atoms at rest. Vzz is the tensor's principal value of largest size. A coupling is the size of eQVzz/h, for the isotope's tabulated quadrupole moment Q (Stone, IAEA, INDC(NDS)-0833, 2021). A site's number counts its element's sites in the structure's order.", "Spin–orbit coupling is left out, which can move the gradients at and beside Ta. In our tests it moved some heavy elements' by next to nothing, and Bi's in Bi₂Se₃ by over half."], "caution": "Some of these results are doubtful; see the notes after them.", "structure": {"cell": {"a": 9.577, "b": 4.54, "c": 7.863, "beta": 105.91}, "sites": [["Ta", "4i", 0.0532, 0, 0.3502], ["Nb", "4i", 0.4467, 0, 0.1479], ["Mo", "4i", 0.149, 0, 0.0486], ["Mo", "4i", 0.2502, 0, 0.7484], ["Mo", "4i", 0.3515, 0, 0.4494]], "relaxed_in": "r²SCAN", "starting_structure": "a calculated one from the Alexandria database"}, "values": {"sites": {"Ta": {"Vzz_1e21_V_per_m2": -3.04, "asymmetry": 0.56, "isotope": "181Ta", "quadrupole_coupling_size_MHz": 233, "highest_NQR_line_MHz": 48.4}, "Nb": {"Vzz_1e21_V_per_m2": -1.2, "asymmetry": 0.79, "Vzz_axis": "towards a neighbouring Mo", "isotope": "93Nb", "quadrupole_coupling_size_MHz": 9.28, "highest_NQR_line_MHz": 1.47}, "Mo1": {"Vzz_1e21_V_per_m2": -1.15, "asymmetry": 0.96, "isotope": "95Mo", "quadrupole_coupling_size_MHz": 0.611, "highest_NQR_line_MHz": 0.163}, "Mo2": {"Vzz_1e21_V_per_m2": 0.91, "asymmetry": 0.01, "isotope": "95Mo", "quadrupole_coupling_size_MHz": 0.482, "highest_NQR_line_MHz": 0.145}, "Mo3": {"Vzz_1e21_V_per_m2": -0.75, "asymmetry": 0.95, "isotope": "95Mo", "quadrupole_coupling_size_MHz": 0.397, "highest_NQR_line_MHz": 0.106}}}, "ground_state": {"method": "r²SCAN", "program": "dft", "energy_above_hull_meV_per_atom": 59, "magnetic_order": "none"}, "notes_on_the_results": {"notes": ["At Nb, a coarser mesh of k-points changes the gradient by 11%.", "By Löwdin's projections, Nb's d orbitals hold 4.36 electrons, and dxy + dx²−y² − (dxz + dyz)/2 − dz² is +0.03, with z along the axis of Vzz. These counts move charge from anions to cations, so they compare only between sites with like neighbours, and to about 0.03 electron. A positive imbalance makes Vzz more positive, but uneven p orbitals, which aren't counted, often outweigh it.", "At Ta, Mo1, Mo2 and Mo3, a coarser mesh of k-points may change the gradient by up to a quarter, or by 0.04 × 10²¹ V/m² where it is small.", "Where the asymmetry is near 1, Vzz's sign and axis say little."]}, "run_times": {"this_property": ["r²SCAN single point with electric field gradients, 2 runs (10 atoms): 19 s (1,152 k-points) and 36 s (2,700 k-points) on 16 vCPUs (AMD EPYC).", "r²SCAN single point (10 atoms, 576 k-points): 18 s on 16 vCPUs (AMD EPYC).", "Together these used 19 vCPU-minutes."]}}